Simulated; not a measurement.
{"formula": "Mg2SiO4", "space_group": "Pnma", "property": "core-level shift in X-ray photoemission", "of": {"line": "Mg 2p", "reference": "magnesium, in space group 194"}, "method": {"name": "r²SCAN without spin–orbit coupling, with a core electron taken out of one atom in a supercell of 112 atoms, and the valence electrons relaxed (ΔSCF). Our own script subtracts the reference crystal's result", "program": "VASP 6.6.1, with our DFT code and pydefect 0.10.1 for a charged supercell's images", "known_error": "In our tests on 16 lines of oxides with a gap, 11 shifts were 0.4 to 1.5 eV above the measured ones, by 1.1 on average, and the others, which were Ti's and those of the narrow-gap Bi₂O₂Se, were up to 0.8 below them."}, "notes": ["The hole leaves the supercell charged. The screening part includes a correction of +0.73 eV for its periodic images, with the electrons' permittivity of 2.7 to 2.8 that our DFT code gives in r²SCAN.", "Where Mg is bonded to oxygen or fluorine, as here, its line is less sure than usual. In our tests on oxides, a second code's shifts differed from VASP's by 0.3 to 0.5 eV.", "Counted from the valence band's top, as the known error's measurements of such crystals are too, a shift tells as much of that top as of the atom's charge. Counted from the Fermi level, as most spectra are, the line would lie higher by up to that top's real distance from the conduction band. The top is r²SCAN's, whose error differs between kinds of state, so a small shift between two crystals with unlike tops may be the functional's.", "The sites of Mg are numbered as the structure lists them, and a value without a site is the mean over its atoms.", "A positive shift is a higher binding energy than the reference's. The initial-state part is from the level's depth in the ground state, and the screening part is positive where the hole is screened less well than in the reference. Satellites, vibrations and surfaces are left out.", "The level's depth is from the crystal's own cell, and the screening part from two runs of the supercell with the same settings, with the hole and without. There the hole's atom is a species of its own, and the others may have softer PAW files.", "The reference was calculated at its measured structure.", "The remaining notes are on the crystal's structure and ground state.", "The gap in r²SCAN is typically 20 to 30% too narrow, by our tests."], "caution": "The crystal's structure or ground state is in some doubt; see the notes after the results.", "values": {"binding_energy_from_the_valence_band_top_eV": 48.04, "binding_energy_shift_eV": -1.46, "initial_state_part_eV": -4.08, "screening_part_eV": 2.62, "binding_energy_from_the_valence_band_top_by_site_eV": {"Mg1": 48.01, "Mg2": 48.07}, "binding_energy_shift_by_site_eV": {"Mg1": -1.49, "Mg2": -1.43}, "initial_state_part_by_site_eV": {"Mg1": -4.05, "Mg2": -4.1}, "screening_part_by_site_eV": {"Mg1": 2.57, "Mg2": 2.67}, "counted_from": "the valence band's top", "reference_counted_from": "the Fermi level"}, "structure": {"cell": {"a": 10.184, "b": 5.974, "c": 4.752}, "sites": [["Mg", "4a", 0, 0, 0], ["Mg", "4c", 0.2232, 0.25, 0.4913], ["Si", "4c", 0.4062, 0.25, 0.9259], ["O", "4c", 0.0535, 0.25, 0.7221], ["O", "4c", 0.4085, 0.25, 0.2659], ["O", "8d", 0.163, 0.5326, 0.2764]], "relaxed_in": "r²SCAN", "starting_structure": "a measured one from the Crystallography Open Database"}, "ground_state": {"method": "r²SCAN", "program": "our DFT code", "energy_above_hull_meV_per_atom": 0, "magnetic_order": "none"}, "notes_on_the_results": {"notes": ["The remaining notes are on the crystal's structure and ground state.", "Only estimates put some other structures of this formula higher, so one may still be lower. They rest partly on a stored DFT result in ABINIT's r²SCAN, shifted by a fit to the scale of our DFT code's r²SCAN, and partly on structures that a learned potential relaxed, and DFT didn't."]}, "run_times": {"this_property": ["Our DFT code, r²SCAN DFPT permittivity and Born charges with their ground state (28 atoms, 36 k-points, further k-points of its own for the field's response): 21 s on 16 vCPUs (AMD EPYC).", "pydefect, image-charge correction: 2 s on 4 vCPUs (Intel Xeon).", "Its runs, timed or not, include those on its reference."]}}